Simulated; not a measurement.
{"formula": "ThTc2", "space_group": "P6_3/mmc", "property": "Bader charges", "method": {"name": "r²SCAN, with Bader's analysis of the density", "program": "our DFT code", "known_error": "In our tests on over 100 crystals, our DFT code's and VASP's mean charges of an element differed by 0.01 e in the median, and by about 0.3 e at most, in perchlorates, where our DFT code's match a calculation with all the electrons."}, "notes": ["Sites are numbered by element in the order of the structure's list, and are given only where an element's atoms differ by 0.05 e or more.", "A Bader charge is not an oxidation state: in a salt it's usually smaller, and in an alloy it also counts how the atoms share the space.", "Our own script averages the atoms' charges, and gives any maximum of the density on a bond between two like atoms of a non-metal or metalloid to those atoms.", "Electrons between the atoms, as in an electride, count as an atom's unless the density has a maximum there.", "The values leave out spin–orbit coupling."], "caution": "The crystal's structure or ground state is in some doubt; see the notes after the results.", "structure": {"cell": {"a": 5.229, "c": 9.789}, "sites": [["Th", "4f", "1/3", "2/3", 0.0648], ["Tc", "2a", 0, 0, 0], ["Tc", "6h", 0.8306, 0.6612, 0.25]], "relaxed_in": "r²SCAN", "starting_structure": "a calculated one from the Materials Project"}, "values": {"mean_charges_e": {"Th": 1.31, "Tc": -0.66}, "charges_of_unlike_sites_e": {"Tc1": -0.79, "Tc2": -0.61}, "mean_basin_volumes_Å3": {"Th": 20.9, "Tc": 18.5}}, "ground_state": {"method": "r²SCAN", "program": "our DFT code", "energy_above_hull_meV_per_atom": 0, "magnetic_order": "none"}, "notes_on_the_results": {"notes": ["The remaining notes are on the crystal's structure and ground state.", "Learned potentials relaxed some other structures of this formula and put them higher, and DFT didn't calculate them, so one may still be lower."]}, "run_times": {"this_property": ["Our DFT code, r²SCAN single point with Bader charges (12 atoms, 500 k-points): 28 s on 4 vCPUs (AMD EPYC)."]}}